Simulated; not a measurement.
{"formula": "Bi2NiOsO8", "space_group": "P-1", "property": "magnetic ground state among collinear orders", "method": {"name": "r²SCAN+U (U = 2.4 eV on Ni)", "program": "dft", "known_error": "On oxides and halides with a U in our tests, it told rightly whether a magnet has a net moment or is an antiferromagnet in 158 of 184, missed measured ordered moments by 0.3 μB on average, and gave an order to 10 of 11 that really have none. Its competing phases and elements may have used any of our builds. Put on one zero, their energies agreed within 0.13 meV per atom in nine of ten, but about one magnetic run in fifty ended in another state."}, "notes": ["The moments are spins alone, and a site's is that within a sphere whose radius is about 0.4 of its atom's shortest bond.", "The values with spin–orbit coupling rest on a further run, with no atom moved and the spins started along c. All the others leave it out."], "caution": "Some of these results are doubtful; see the notes after them.", "values": {"magnetic_order": "antiferromagnetic", "kind_of_order_is_decided_in_this_method": true, "net_moment_μB_per_formula_unit": 0.0, "site_moments_μB": {"Ni": [1.58, -1.58]}, "with_spin_orbit": {"sizes_of_spin_moments_μB": {"Ni": 1.58}}, "without_it_on_the_same_k_points": {"sizes_of_spin_moments_μB": {"Ni": 1.58}}, "list_of_orders": [{"order": "the ground state's order (spins opposed in all of the Ni–Ni pairs at 5.57 Å, all at 5.75 Å and all at 6.02 Å)", "energy_meV_per_magnetic_atom": -42}, {"order": "spins opposed in none of the Ni–Ni pairs at 5.57 Å, none at 5.75 Å and all at 6.02 Å", "energy_meV_per_magnetic_atom": -39}, {"order": "spins opposed in none of the Ni–Ni pairs at 5.57 Å, all at 5.75 Å and all at 6.02 Å", "energy_meV_per_magnetic_atom": -36}, {"order": "spins opposed in all of the Ni–Ni pairs at 5.57 Å, none at 5.75 Å and all at 6.02 Å", "energy_meV_per_magnetic_atom": -36}, {"order": "parallel spins", "energy_meV_per_magnetic_atom": 0}]}, "structure": {"cell": {"a": 5.57, "b": 5.747, "c": 6.019, "alpha": 75.52, "beta": 77.08, "gamma": 68.38}, "sites": [["Bi", "2i", 0.4219, 0.3508, 0.2797], ["Ni", "1a", 0, 0, 0], ["Os", "1b", 0, 0, 0.5], ["O", "2i", 0.1743, 0.1148, 0.2183], ["O", "2i", 0.1978, 0.0859, 0.6603], ["O", "2i", 0.2554, 0.6752, 0.5132], ["O", "2i", 0.2767, 0.6782, 0.0185]], "relaxed_in": "r²SCAN+U (U = 2.4 eV on Ni)", "starting_structure": "a calculated one from the Alexandria database"}, "ground_state": {"method": "r²SCAN+U", "program": "dft", "energy_above_hull_meV_per_atom": 55}, "notes_on_the_results": {"notes": ["By their coarse meshes of k-points, the list's energies can be several meV off.", "Spins are opposed in all of the Ni–Ni pairs at 5.57 Å and in all at 5.75 Å. The spins form alternating (111) layers, 4.2 Å apart.", "This is the lowest state found from 12 collinear starts. The list's distances and energies, per Ni, are from rougher runs with fewer k-points, on the structure relaxed from parallel spins. With the two compared states relaxed and with the full k-points, this state lies 43 meV per Ni below parallel spins. The list leaves out further states, from +0.8 up.", "The electrons with a U may settle in several states, and this is the lowest that a search found in this cell.", "The crystal comes out as a metal with its U, which suits insulators: a U favours moments, and an order of charges or orbitals that would open a gap can be missed."]}}